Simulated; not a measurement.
{"material": "Pt₃Si on AlN(000-1)", "family": "contacts to nitride semiconductors", "design": {"semiconductor": "AlN", "face": "(000-1)", "contact": "Pt3Si"}, "name": "Pt₃Si on AlN(000-1)", "semiconductor": "AlN", "semiconductor_face": "(000-1)", "contact": "Pt3Si", "contact_structure": "cementite type", "contact_space_group": "Pnma", "spin": "none, so any magnetic order is left out", "terminating_element": null, "segregated_element": null, "method": "Periodic cells of alternating semiconductor and contact, each with two interfaces and its own orientation of the contact, which takes the strain. The learned potential PET-MAD chose each cell's endings and arrangement. Our DFT code then relaxed all but the semiconductor's middle in r²SCAN (PAW, 480 eV). A barrier joins r²SCAN's Fermi level to the bulk's HSE06 band edges through the electrostatic potential in that middle, with spin–orbit coupling in the valence edge. It is the named face's, and the interface energy is the mean of that face's and the opposite one's. The interface energy is against the bulk semiconductor and the strained contact, whose strain energy is the learned potential's, at the chemical potentials given, which are in the middle of any range that is left free, and against the pure element for any added atoms. That with no reservoir has each cell at the potentials that favour it least, of those that the two crystals allow. A relaxation has settled once its forces are under 0.12 eV/Å and the next step promises under 0.03 eV, or once they are under 0.35 eV/Å and two steps have gained under 0.03 eV.", "check_against_measurements": {"summary": "This method failed its comparison with measurements on such contacts. Against published electron barriers of 13 contacts on GaN and AlN, it was 1.16 eV off (root mean square), though studies of n-type and p-type layers differ by more than that among themselves. Within one study, the difference between two contacts was 1.00 eV off, which is worse than the 0.42 eV of predicting none. AlGaN₂, BN, most compounds and interface energies are unchecked. That comparison came before the search was made to favour stoichiometric faces, and a rerun of most of its cases was still worse than predicting none. The calculated gaps of GaN and AlN are 3.15 and 5.61 eV, against a measured 3.43 (Liu et al., MRS Proceedings) and 6.02 (Physical Review B 82, 075208, 2010). So these values are this method's, and aren't known to be a real contact's.", "properties": {}}, "notes": ["on this polar face the barrier is rough, as the potential's slope in the semiconductor's middle is followed in a straight line to the face", "every interface is clean and at 0 K; the search lets the outer 3 to 4 Å of each crystal mix, which for a reactive metal can take up most or all of the contact, as that may be only 11 Å thick", "the search is short and can miss the lowest arrangement, and the barriers have no image lowering or band bending", "the k-mesh is shifted to leave out the zone's centre, so states at a band's very edge aren't sampled; a negative barrier means that the Fermi level lies in the band, and its size is rough", "VASP supplied the band edges' small steps from the k-mesh to the true extrema, and the spin–orbit shift", "in choosing the cells, any more or less N than a stoichiometric face has was priced at whichever end of the semiconductor's range of chemical potentials favours it least", "the search could add or remove outer atoms, so the element that meets the contact needn't be the one that usually ends this face"], "electron_barrier_eV": 3.06, "hole_barrier_eV": 2.55, "hse06_band_gap_eV": 5.61, "interface_energy_J_per_m2": 1.36, "interface_energy_with_no_reservoir_J_per_m2": 1.48, "values_are": "means over the cells", "cells_without_a_result": 0, "barrier_standard_error_eV": 0.19, "barrier_standard_error_is": "from the 0.27 eV by which such a contact's cells usually scatter", "chemical_potentials_against_the_elements_eV": {"Al": -1.63, "N": -1.63, "Pt": -0.36, "Si": -1.07}, "cells": [{"contact_face": "(110)", "contact_strains_percent": [-1.4, -2.9], "area_angstrom2": 50.1, "formula": "Al54N54Pt40Si14", "electron_barrier_eV": 3.12, "hole_barrier_eV": 2.48, "interface_energy_J_per_m2": 1.38, "rough_electron_barrier_at_the_opposite_face_eV": 3.11, "k_mesh": [6, 4, 1], "largest_force_eV_per_angstrom": 0.083, "relaxation_settled": true, "thickest_mixed_layer_angstrom": 0.0, "contact_atoms": 54, "contact_atoms_over_3.6_angstrom_from_the_semiconductors": 39, "structure_from_the_learned_potential": {"lattice_angstrom": [[4.659, 2.69, 0.0], [-4.659, 8.069, 0.0], [-0.151, -4.912, 38.992]], "species": ["Pt", "Pt", "Pt", "Pt", "Pt", "Si", "Si", "Si", "Pt", "Pt", "Pt", "Pt", "Pt", "Pt", "Al", "Al", "Al", "Al", "Al", "Al", "N", "N", "N", "N", "N", "N", "Al", "Al", "Al", "Al", "Al", "Al", "N", "N", "N", "N", "N", "N", "Al", "Al", "Al", "Al", "Al", "Al", "N", "N", "N", "N", "N", "N", "Al", "Al", "Al", "Al", "Al", "Al", "N", "N", "N", "N", "N", "N", "Al", "Al", "Al", "Al", "Al", "Al", "N", "N", "N", "N", "N", "N", "Al", "Al", "Al", "Al", "Al", "Al", "N", "N", "N", "N", "N", "N", "Al", "Al", "Al", "Al", "Al", "Al", "N", "N", "N", "N", "N", "N", "Al", "Al", "Al", "Al", "Al", "Al", "N", "N", "N", "N", "N", "N", "Al", "Al", "Al", "Al", "Al", "Al", "N", "N", "N", "N", "N", "N", "Si", "Pt", "Si", "Pt", "Pt", "Pt", "Pt", "Pt", "Si", "Pt", "Pt", "Pt", "Si", "Pt", "Pt", "Si", "Pt", "Pt", "Pt", "Pt", "Si", "Pt", "Pt", "Si", "Pt", "Pt", "Pt", "Pt", "Si", "Pt", "Pt", "Si", "Pt", "Pt", "Pt", "Pt", "Si", "Pt", "Pt", "Si"], "cartesian_positions_angstrom": [[-0.192, 7.237, -15.251], [-1.099, 9.947, -15.298], [-3.005, 6.76, -15.204], [-1.148, 4.667, -15.095], [-0.877, 1.903, -14.943], [1.445, 1.016, -14.74], [-1.536, 6.217, -13.149], [3.071, 3.676, -12.841], [-1.557, 8.551, -12.796], [1.072, 2.493, -12.752], [-4.269, 7.796, -12.748], [1.073, 7.827, -12.725], [0.517, 5.147, -12.721], [-1.563, 3.327, -12.613], [-1.554, 8.092, -10.316], [1.529, 8.044, -10.296], [-4.63, 8.059, -10.276], [0.032, 5.366, -10.271], [1.534, 2.673, -10.258], [-1.564, 2.733, -10.222], [-1.552, 6.272, -9.74], [3.107, 3.588, -9.712], [-0.003, 8.966, -9.659], [-3.1, 8.964, -9.649], [0.01, 3.587, -9.628], [1.541, 6.281, -9.609], [-1.555, 6.277, -7.791], [3.107, 3.585, -7.77], [-0.001, 8.964, -7.758], [-3.102, 8.963, -7.749], [0.002, 3.588, -7.73], [1.546, 6.281, -7.726], [4.655, 2.691, -7.181], [-1.551, 8.06, -7.182], [-3.101, 5.39, -7.175], [1.561, 2.689, -7.173], [3.106, 5.372, -7.172], [-0.013, 5.384, -7.168], [1.556, 8.075, -5.27], [-1.551, 8.065, -5.274], [3.106, 5.376, -5.266], [-0.006, 5.382, -5.265], [-0.001, -0.0, -5.272], [1.557, 2.689, -5.267], [-0.001, 8.966, -4.686], [1.553, 0.894, -4.688], [1.552, 6.277, -4.688], [-1.554, 6.277, -4.678], [3.107, 3.585, -4.681], [0.001, 3.585, -4.686], [0.0, 8.966, -2.781], [1.553, 0.897, -2.781], [1.553, 6.276, -2.781], [-1.553, 6.276, -2.781], [3.106, 3.586, -2.781], [0.0, 3.586, -2.781], [1.553, 8.069, -2.193], [-1.553, 8.069, -2.193], [3.106, 5.38, -2.193], [0.0, 5.38, -2.193], [0.0, 0.0, -2.193], [1.553, 2.69, -2.193], [1.553, 8.069, -0.294], [-1.553, 8.069, -0.294], [3.106, 5.38, -0.294], [0.0, 5.38, -0.294], [0.0, 0.0, -0.294], [1.553, 2.69, -0.294], [0.0, 8.966, 0.294], [1.553, 0.897, 0.294], [1.553, 6.276, 0.294], [-1.553, 6.276, 0.294], [3.106, 3.586, 0.294], [0.0, 3.586, 0.294], [0.0, 8.966, 2.193], [1.553, 0.897, 2.193], [1.553, 6.276, 2.193], [-1.553, 6.276, 2.193], [3.106, 3.586, 2.193], [0.0, 3.586, 2.193], [1.553, 8.069, 2.781], [-1.553, 8.069, 2.781], [3.106, 5.38, 2.781], [0.0, 5.38, 2.781], [0.0, 0.0, 2.781], [1.553, 2.69, 2.781], [1.548, 8.075, 4.678], [-1.551, 8.074, 4.683], [3.109, 5.378, 4.679], [-0.002, 5.384, 4.679], [0.005, -0.007, 4.68], [1.557, 2.682, 4.68], [-0.002, 8.965, 5.304], [1.552, 0.887, 5.289], [1.554, 6.284, 5.26], [-1.561, 6.283, 5.269], [3.114, 3.577, 5.265], [0.006, 3.587, 5.255], [0.005, 3.586, 7.144], [1.555, 6.293, 7.151], [3.121, 3.568, 7.157], [-1.568, 6.292, 7.162], [-3.106, 8.95, 7.195], [-0.002, 8.966, 7.22], [3.104, 5.365, 7.697], [-0.011, 5.396, 7.701], [1.562, 2.686, 7.739], [-3.094, 5.387, 7.804], [-1.556, 8.062, 7.826], [-4.657, 8.068, 7.84], [3.1, 5.391, 9.57], [0.011, 5.378, 9.566], [1.534, 2.666, 9.622], [1.546, 8.06, 9.727], [-1.546, 8.1, 9.75], [-4.619, 8.058, 9.78], [-0.017, 3.594, 10.043], [1.552, 6.241, 10.117], [3.092, 3.612, 10.24], [1.569, 0.935, 10.284], [0.02, 8.954, 10.302], [-1.525, 6.256, 10.329], [2.711, 3.727, 11.954], [-0.416, 3.848, 12.095], [-1.106, 6.179, 12.072], [1.581, 5.806, 12.211], [1.822, 1.543, 12.376], [-0.069, 8.329, 12.383], [4.312, 3.13, 13.56], [-2.469, 7.082, 13.796], [0.356, 2.77, 14.047], [-1.572, 4.414, 14.431], [2.083, 4.4, 14.519], [0.199, 6.616, 14.545], [0.084, 8.984, 14.69], [2.364, 1.633, 15.015], [-0.319, 2.334, 16.27], [1.947, 5.98, 16.329], [-2.93, 5.648, 16.579], [-0.169, 10.359, 16.666], [-0.188, 5.052, 16.796], [-1.097, 7.762, 16.798], [-3.032, 9.12, 17.216], [2.095, 3.558, 17.322], [-1.788, 3.497, 18.529], [-1.347, 6.017, 18.635], [-3.257, 7.386, 19.014], [0.509, 2.027, 19.1], [0.498, 7.461, 19.091], [-1.401, 9.574, 19.123], [3.004, 3.839, 19.516], [0.614, 4.743, 19.645], [-2.023, 5.356, 20.847], [0.258, 8.892, 21.023], [-0.032, 0.467, 21.404], [2.774, 5.31, 21.374], [-1.939, 8.059, 21.414], [1.83, 2.672, 21.496], [-0.07, 4.063, 21.853], [0.406, 6.586, 21.952], [-3.508, 6.62, 23.278], [-3.1, 9.037, 23.375]]}, "structure_relaxed_in_r2scan": {"lattice_angstrom": [[4.659, 2.69, 0.0], [-4.659, 8.069, 0.0], [-0.14, -5.039, 38.967]], "species": ["Pt", "Pt", "Pt", "Pt", "Pt", "Si", "Si", "Si", "Pt", "Pt", "Pt", "Pt", "Pt", "Pt", "Al", "Al", "Al", "Al", "Al", "Al", "N", "N", "N", "N", "N", "N", "Al", "Al", "Al", "Al", "Al", "Al", "N", "N", "N", "N", "N", "N", "Al", "Al", "Al", "Al", "Al", "Al", "N", "N", "N", "N", "N", "N", "Al", "Al", "Al", "Al", "Al", "Al", "N", "N", "N", "N", "N", "N", "Al", "Al", "Al", "Al", "Al", "Al", "N", "N", "N", "N", "N", "N", "Al", "Al", "Al", "Al", "Al", "Al", "N", "N", "N", "N", "N", "N", "Al", "Al", "Al", "Al", "Al", "Al", "N", "N", "N", "N", "N", "N", "Al", "Al", "Al", "Al", "Al", "Al", "N", "N", "N", "N", "N", "N", "Al", "Al", "Al", "Al", "Al", "Al", "N", "N", "N", "N", "N", "N", "Si", "Pt", "Si", "Pt", "Pt", "Pt", "Pt", "Pt", "Si", "Pt", "Pt", "Pt", "Si", "Pt", "Pt", "Si", "Pt", "Pt", "Pt", "Pt", "Si", "Pt", "Pt", "Si", "Pt", "Pt", "Pt", "Pt", "Si", "Pt", "Pt", "Si", "Pt", "Pt", "Pt", "Pt", "Si", "Pt", "Pt", "Si"], "cartesian_positions_angstrom": [[-0.152, 7.248, -15.275], [-1.091, 9.956, -15.291], [-2.991, 6.76, -15.162], [-1.085, 4.68, -15.119], [-0.852, 1.932, -14.949], [1.455, 1.018, -14.736], [-1.521, 6.152, -13.153], [3.052, 3.72, -12.841], [-1.558, 8.481, -12.844], [1.092, 2.502, -12.768], [-4.325, 7.806, -12.783], [1.075, 7.82, -12.72], [0.538, 5.146, -12.678], [-1.542, 3.351, -12.602], [-1.552, 8.089, -10.328], [1.526, 8.04, -10.286], [-4.632, 8.055, -10.292], [0.028, 5.362, -10.254], [1.525, 2.674, -10.265], [-1.563, 2.733, -10.211], [-1.556, 6.272, -9.739], [3.105, 3.586, -9.72], [-0.006, 8.964, -9.66], [-3.1, 8.961, -9.662], [0.007, 3.585, -9.614], [1.539, 6.278, -9.598], [-1.557, 6.277, -7.797], [3.107, 3.582, -7.781], [-0.003, 8.964, -7.764], [-3.102, 8.96, -7.762], [0.002, 3.586, -7.726], [1.545, 6.279, -7.722], [4.655, 2.691, -7.181], [-1.552, 8.061, -7.179], [-3.103, 5.391, -7.171], [1.562, 2.686, -7.172], [3.104, 5.368, -7.167], [-0.016, 5.384, -7.162], [1.555, 8.076, -5.27], [-1.553, 8.065, -5.275], [3.105, 5.373, -5.266], [-0.008, 5.382, -5.264], [-0.002, -0.0, -5.275], [1.558, 2.687, -5.269], [-0.002, 8.966, -4.685], [1.553, 0.894, -4.685], [1.552, 6.278, -4.686], [-1.555, 6.278, -4.675], [3.107, 3.584, -4.678], [0.001, 3.585, -4.685], [0.0, 8.966, -2.781], [1.553, 0.897, -2.781], [1.553, 6.276, -2.781], [-1.553, 6.276, -2.781], [3.106, 3.586, -2.781], [0.0, 3.586, -2.781], [1.553, 8.069, -2.193], [-1.553, 8.069, -2.193], [3.106, 5.38, -2.193], [0.0, 5.38, -2.193], [0.0, 0.0, -2.193], [1.553, 2.69, -2.193], [1.553, 8.069, -0.294], [-1.553, 8.069, -0.294], [3.106, 5.38, -0.294], [0.0, 5.38, -0.294], [0.0, 0.0, -0.294], [1.553, 2.69, -0.294], [0.0, 8.966, 0.294], [1.553, 0.897, 0.294], [1.553, 6.276, 0.294], [-1.553, 6.276, 0.294], [3.106, 3.586, 0.294], [0.0, 3.586, 0.294], [0.0, 8.966, 2.193], [1.553, 0.897, 2.193], [1.553, 6.276, 2.193], [-1.553, 6.276, 2.193], [3.106, 3.586, 2.193], [0.0, 3.586, 2.193], [1.553, 8.069, 2.781], [-1.553, 8.069, 2.781], [3.106, 5.38, 2.781], [0.0, 5.38, 2.781], [0.0, 0.0, 2.781], [1.553, 2.69, 2.781], [1.548, 8.079, 4.679], [-1.553, 8.078, 4.684], [3.108, 5.381, 4.68], [-0.002, 5.388, 4.679], [0.006, -0.004, 4.682], [1.556, 2.686, 4.682], [-0.003, 8.968, 5.303], [1.552, 0.892, 5.29], [1.554, 6.289, 5.259], [-1.561, 6.288, 5.267], [3.115, 3.58, 5.262], [0.006, 3.592, 5.254], [0.005, 3.596, 7.145], [1.555, 6.3, 7.152], [3.123, 3.574, 7.156], [-1.567, 6.301, 7.161], [-3.106, 8.959, 7.2], [-0.0, 8.973, 7.222], [3.105, 5.372, 7.691], [-0.013, 5.407, 7.7], [1.561, 2.699, 7.735], [-3.09, 5.396, 7.801], [-1.555, 8.069, 7.823], [-4.657, 8.074, 7.835], [3.101, 5.402, 9.566], [0.011, 5.395, 9.571], [1.53, 2.684, 9.622], [1.552, 8.072, 9.727], [-1.549, 8.118, 9.753], [-4.618, 8.068, 9.782], [-0.022, 3.614, 10.042], [1.555, 6.254, 10.112], [3.097, 3.624, 10.235], [1.567, 0.958, 10.277], [0.023, 8.96, 10.299], [-1.525, 6.275, 10.342], [2.713, 3.713, 11.952], [-0.45, 3.905, 12.086], [-1.119, 6.25, 12.092], [1.61, 5.787, 12.2], [1.796, 1.575, 12.379], [-0.033, 8.345, 12.387], [4.297, 3.131, 13.578], [-2.485, 7.123, 13.824], [0.326, 2.817, 14.019], [-1.601, 4.424, 14.422], [2.077, 4.423, 14.506], [0.148, 6.598, 14.523], [0.068, 8.982, 14.691], [2.306, 1.702, 15.019], [-0.341, 2.349, 16.25], [1.921, 5.994, 16.32], [-2.976, 5.668, 16.528], [-0.219, 10.382, 16.651], [-0.223, 5.074, 16.781], [-1.131, 7.776, 16.769], [-3.061, 9.128, 17.199], [2.065, 3.586, 17.311], [-1.776, 3.482, 18.504], [-1.331, 6.003, 18.645], [-3.229, 7.381, 18.942], [0.525, 2.033, 19.091], [0.506, 7.453, 19.05], [-1.38, 9.571, 19.124], [3.022, 3.834, 19.493], [0.627, 4.737, 19.638], [-2.026, 5.267, 20.824], [0.287, 8.827, 21.005], [0.005, 0.397, 21.33], [2.786, 5.243, 21.384], [-1.9, 7.97, 21.364], [1.859, 2.606, 21.489], [-0.042, 3.987, 21.826], [0.408, 6.491, 21.941], [-3.457, 6.529, 23.258], [-3.05, 8.952, 23.292]]}}, {"contact_face": "(011)", "contact_strains_percent": [-0.7, -4.9], "area_angstrom2": 50.1, "formula": "Al54N54Pt40Si14", "electron_barrier_eV": 3.0, "hole_barrier_eV": 2.61, "interface_energy_J_per_m2": 1.35, "rough_electron_barrier_at_the_opposite_face_eV": 3.07, "k_mesh": [6, 4, 1], "largest_force_eV_per_angstrom": 0.103, "relaxation_settled": true, "thickest_mixed_layer_angstrom": 0.0, "contact_atoms": 54, "contact_atoms_over_3.6_angstrom_from_the_semiconductors": 39, "structure_from_the_learned_potential": {"lattice_angstrom": [[4.659, 2.69, 0.0], [-4.659, 8.069, 0.0], [3.144, -0.96, 38.947]], "species": ["Pt", "Pt", "Pt", "Pt", "Si", "Si", "Si", "Si", "Pt", "Pt", "Pt", "Pt", "Pt", "Pt", "Al", "Al", "Al", "Al", "Al", "Al", "N", "N", "N", "N", "N", "N", "Al", "Al", "Al", "Al", "Al", "Al", "N", "N", "N", "N", "N", "N", "Al", "Al", "Al", "Al", "Al", "Al", "N", "N", "N", "N", "N", "N", "Al", "Al", "Al", "Al", "Al", "Al", "N", "N", "N", "N", "N", "N", "Al", "Al", "Al", "Al", "Al", "Al", "N", "N", "N", "N", "N", "N", "Al", "Al", "Al", "Al", "Al", "Al", "N", "N", "N", "N", "N", "N", "Al", "Al", "Al", "Al", "Al", "Al", "N", "N", "N", "N", "N", "N", "Al", "Al", "Al", "Al", "Al", "Al", "N", "N", "N", "N", "N", "N", "Al", "Al", "Al", "Al", "Al", "Al", "N", "N", "N", "N", "N", "N", "Si", "Si", "Pt", "Pt", "Pt", "Pt", "Pt", "Pt", "Si", "Si", "Pt", "Pt", "Pt", "Pt", "Pt", "Pt", "Pt", "Pt", "Si", "Si", "Pt", "Pt", "Pt", "Pt", "Si", "Si", "Pt", "Pt", "Pt", "Pt", "Pt", "Pt", "Pt", "Pt", "Si", "Si", "Pt", "Pt", "Pt", "Pt"], "cartesian_positions_angstrom": [[1.894, 5.009, -15.192], [-1.157, 8.637, -15.164], [1.227, 2.272, -15.03], [1.53, 7.817, -15.018], [3.858, 3.81, -14.82], [-1.133, 6.336, -14.807], [1.916, 6.332, -13.122], [-2.329, 9.313, -13.114], [-0.232, 10.544, -12.84], [-0.197, 5.199, -12.834], [-0.718, 2.582, -12.684], [-2.356, 7.033, -12.647], [1.862, 3.482, -12.583], [0.252, 7.896, -12.518], [-1.543, 8.02, -10.308], [1.507, 8.087, -10.301], [-0.01, 5.378, -10.298], [4.646, 2.694, -10.296], [-1.521, 2.664, -10.257], [1.56, 2.735, -10.238], [1.563, 0.905, -9.731], [1.566, 6.271, -9.717], [-1.573, 6.248, -9.668], [-0.031, 8.976, -9.649], [-0.002, 3.598, -9.637], [3.127, 3.588, -9.619], [-3.104, 8.965, -7.782], [1.555, 6.277, -7.778], [-1.559, 6.27, -7.755], [-0.008, 8.968, -7.744], [-0.001, 3.592, -7.736], [3.115, 3.587, -7.726], [-1.562, 8.067, -7.181], [1.548, 8.063, -7.18], [0.004, 5.388, -7.178], [1.554, 2.682, -7.177], [-1.558, 2.696, -7.169], [-4.646, 8.071, -7.17], [1.552, 8.066, -5.272], [-1.556, 8.068, -5.272], [3.103, 5.382, -5.265], [0.002, 5.384, -5.27], [0.006, 0.0, -5.266], [1.553, 2.686, -5.268], [-0.002, 8.964, -4.687], [1.555, 0.896, -4.68], [1.552, 6.277, -4.68], [-1.555, 6.274, -4.687], [3.107, 3.585, -4.687], [0.0, 3.588, -4.687], [0.0, 8.966, -2.781], [1.553, 0.897, -2.781], [1.553, 6.276, -2.781], [-1.553, 6.276, -2.781], [3.106, 3.586, -2.781], [0.0, 3.586, -2.781], [1.553, 8.069, -2.193], [-1.553, 8.069, -2.193], [3.106, 5.38, -2.193], [0.0, 5.38, -2.193], [0.0, 0.0, -2.193], [1.553, 2.69, -2.193], [1.553, 8.069, -0.294], [-1.553, 8.069, -0.294], [3.106, 5.38, -0.294], [0.0, 5.38, -0.294], [0.0, 0.0, -0.294], [1.553, 2.69, -0.294], [0.0, 8.966, 0.294], [1.553, 0.897, 0.294], [1.553, 6.276, 0.294], [-1.553, 6.276, 0.294], [3.106, 3.586, 0.294], [0.0, 3.586, 0.294], [0.0, 8.966, 2.193], [1.553, 0.897, 2.193], [1.553, 6.276, 2.193], [-1.553, 6.276, 2.193], [3.106, 3.586, 2.193], [0.0, 3.586, 2.193], [1.553, 8.069, 2.781], [-1.553, 8.069, 2.781], [3.106, 5.38, 2.781], [0.0, 5.38, 2.781], [0.0, 0.0, 2.781], [1.553, 2.69, 2.781], [1.557, 8.072, 4.681], [-1.555, 8.073, 4.679], [3.107, 5.374, 4.68], [0.001, 5.379, 4.675], [0.001, 0.003, 4.683], [1.554, 2.685, 4.678], [-0.002, 8.969, 5.263], [1.552, 0.899, 5.296], [1.554, 6.273, 5.262], [-1.547, 6.282, 5.272], [3.102, 3.578, 5.283], [0.004, 3.582, 5.268], [-0.003, 8.974, 7.152], [1.553, 6.271, 7.151], [0.006, 3.58, 7.158], [-1.54, 6.291, 7.17], [3.097, 3.57, 7.185], [1.55, 0.902, 7.208], [-3.106, 5.386, 7.71], [-1.545, 2.684, 7.738], [0.006, 5.363, 7.758], [-0.006, 10.748, 7.786], [-1.538, 8.087, 7.792], [1.534, 2.698, 7.835], [-3.056, 5.358, 9.574], [3.073, 5.346, 9.606], [0.004, 5.393, 9.66], [-0.002, 0.008, 9.689], [-1.54, 8.072, 9.71], [1.533, 2.693, 9.767], [1.558, 6.277, 10.109], [-1.535, 6.274, 10.14], [-3.111, 8.96, 10.219], [3.101, 3.582, 10.22], [0.07, 8.948, 10.295], [-0.08, 3.597, 10.353], [0.604, 8.92, 11.988], [-0.64, 3.615, 12.055], [1.623, 6.617, 12.226], [-3.355, 8.527, 12.265], [3.321, 4.012, 12.285], [-1.581, 6.308, 12.312], [0.751, 4.438, 13.668], [-0.858, 8.818, 13.753], [3.331, 3.038, 14.466], [-0.862, 6.06, 14.562], [-1.266, 2.728, 14.604], [-3.014, 7.12, 14.605], [1.298, 1.848, 14.597], [1.196, 7.145, 14.78], [-0.537, 4.686, 16.453], [-0.384, 10.141, 16.444], [2.065, 3.738, 16.605], [-0.961, 7.431, 16.736], [-2.978, 8.614, 16.548], [2.164, 6.074, 16.678], [-0.078, 2.076, 17.272], [-3.05, 5.716, 17.286], [0.77, 5.908, 18.579], [2.505, 1.509, 18.546], [0.742, 3.224, 19.154], [0.133, 8.284, 19.126], [-1.375, 4.235, 19.204], [-4.307, 7.938, 19.204], [-1.771, 6.939, 19.459], [2.84, 4.225, 19.396], [1.141, 1.866, 21.079], [1.134, 7.264, 21.072], [-0.961, 9.012, 21.24], [0.685, 4.568, 21.247], [-1.423, 5.564, 21.4], [3.853, 3.272, 21.359], [-3.068, 7.33, 21.988], [-1.487, 2.882, 21.979], [2.447, 3.12, 23.278], [-0.558, 6.741, 23.274]]}, "structure_relaxed_in_r2scan": {"lattice_angstrom": [[4.659, 2.69, 0.0], [-4.659, 8.069, 0.0], [3.151, -0.962, 38.951]], "species": ["Pt", "Pt", "Pt", "Pt", "Si", "Si", "Si", "Si", "Pt", "Pt", "Pt", "Pt", "Pt", "Pt", "Al", "Al", "Al", "Al", "Al", "Al", "N", "N", "N", "N", "N", "N", "Al", "Al", "Al", "Al", "Al", "Al", "N", "N", "N", "N", "N", "N", "Al", "Al", "Al", "Al", "Al", "Al", "N", "N", "N", "N", "N", "N", "Al", "Al", "Al", "Al", "Al", "Al", "N", "N", "N", "N", "N", "N", "Al", "Al", "Al", "Al", "Al", "Al", "N", "N", "N", "N", "N", "N", "Al", "Al", "Al", "Al", "Al", "Al", "N", "N", "N", "N", "N", "N", "Al", "Al", "Al", "Al", "Al", "Al", "N", "N", "N", "N", "N", "N", "Al", "Al", "Al", "Al", "Al", "Al", "N", "N", "N", "N", "N", "N", "Al", "Al", "Al", "Al", "Al", "Al", "N", "N", "N", "N", "N", "N", "Si", "Si", "Pt", "Pt", "Pt", "Pt", "Pt", "Pt", "Si", "Si", "Pt", "Pt", "Pt", "Pt", "Pt", "Pt", "Pt", "Pt", "Si", "Si", "Pt", "Pt", "Pt", "Pt", "Si", "Si", "Pt", "Pt", "Pt", "Pt", "Pt", "Pt", "Pt", "Pt", "Si", "Si", "Pt", "Pt", "Pt", "Pt"], "cartesian_positions_angstrom": [[1.888, 5.037, -15.181], [-1.165, 8.647, -15.165], [1.192, 2.31, -15.023], [1.538, 7.887, -15.014], [3.843, 3.818, -14.824], [-1.098, 6.346, -14.819], [1.89, 6.351, -13.132], [-2.29, 9.365, -13.133], [-0.226, 10.576, -12.853], [-0.194, 5.226, -12.844], [-0.765, 2.619, -12.691], [-2.335, 7.11, -12.668], [1.825, 3.485, -12.578], [0.305, 7.945, -12.517], [-1.555, 8.009, -10.302], [1.502, 8.075, -10.282], [-0.009, 5.36, -10.295], [4.647, 2.686, -10.299], [-1.513, 2.665, -10.259], [1.56, 2.732, -10.232], [1.559, 0.902, -9.726], [1.565, 6.259, -9.714], [-1.57, 6.234, -9.664], [-0.04, 8.972, -9.647], [0.002, 3.592, -9.617], [3.133, 3.585, -9.621], [-3.104, 8.962, -7.788], [1.555, 6.268, -7.783], [-1.558, 6.261, -7.76], [-0.012, 8.962, -7.75], [-0.0, 3.587, -7.733], [3.116, 3.584, -7.734], [-1.564, 8.059, -7.18], [1.545, 8.057, -7.181], [0.004, 5.384, -7.17], [1.557, 2.678, -7.171], [-1.558, 2.69, -7.162], [-4.646, 8.066, -7.168], [1.55, 8.064, -5.275], [-1.558, 8.065, -5.274], [3.102, 5.38, -5.264], [0.002, 5.382, -5.269], [0.006, -0.002, -5.268], [1.554, 2.683, -5.268], [-0.003, 8.962, -4.686], [1.555, 0.894, -4.677], [1.552, 6.276, -4.677], [-1.556, 6.272, -4.685], [3.108, 3.583, -4.683], [0.001, 3.586, -4.684], [0.0, 8.966, -2.781], [1.553, 0.897, -2.781], [1.553, 6.276, -2.781], [-1.553, 6.276, -2.781], [3.106, 3.586, -2.781], [0.0, 3.586, -2.781], [1.553, 8.069, -2.193], [-1.553, 8.069, -2.193], [3.106, 5.38, -2.193], [0.0, 5.38, -2.193], [0.0, 0.0, -2.193], [1.553, 2.69, -2.193], [1.553, 8.069, -0.294], [-1.553, 8.069, -0.294], [3.106, 5.38, -0.294], [0.0, 5.38, -0.294], [0.0, 0.0, -0.294], [1.553, 2.69, -0.294], [0.0, 8.966, 0.294], [1.553, 0.897, 0.294], [1.553, 6.276, 0.294], [-1.553, 6.276, 0.294], [3.106, 3.586, 0.294], [0.0, 3.586, 0.294], [0.0, 8.966, 2.193], [1.553, 0.897, 2.193], [1.553, 6.276, 2.193], [-1.553, 6.276, 2.193], [3.106, 3.586, 2.193], [0.0, 3.586, 2.193], [1.553, 8.069, 2.781], [-1.553, 8.069, 2.781], [3.106, 5.38, 2.781], [0.0, 5.38, 2.781], [0.0, 0.0, 2.781], [1.553, 2.69, 2.781], [1.552, 8.071, 4.68], [-1.561, 8.074, 4.679], [3.102, 5.372, 4.681], [-0.003, 5.379, 4.675], [-0.004, 0.004, 4.683], [1.55, 2.684, 4.678], [-0.006, 8.97, 5.259], [1.546, 0.899, 5.296], [1.55, 6.273, 5.262], [-1.552, 6.283, 5.267], [3.096, 3.578, 5.284], [-0.001, 3.582, 5.263], [-0.012, 8.974, 7.149], [1.544, 6.269, 7.155], [-0.004, 3.578, 7.154], [-1.549, 6.291, 7.165], [3.087, 3.568, 7.189], [1.54, 0.902, 7.21], [-3.114, 5.389, 7.702], [-1.553, 2.684, 7.733], [-0.008, 5.361, 7.748], [-0.016, 10.745, 7.781], [-1.546, 8.087, 7.781], [1.522, 2.698, 7.83], [-3.07, 5.355, 9.57], [3.054, 5.347, 9.61], [-0.014, 5.394, 9.653], [-0.017, 0.009, 9.69], [-1.554, 8.076, 9.7], [1.511, 2.696, 9.772], [1.538, 6.277, 10.092], [-1.552, 6.279, 10.134], [-3.125, 8.96, 10.21], [3.085, 3.585, 10.216], [0.054, 8.943, 10.286], [-0.105, 3.603, 10.36], [0.586, 8.919, 11.981], [-0.682, 3.654, 12.064], [1.578, 6.613, 12.225], [-3.322, 8.464, 12.254], [3.333, 4.002, 12.281], [-1.546, 6.288, 12.296], [0.779, 4.384, 13.653], [-0.807, 8.805, 13.805], [3.288, 3.033, 14.449], [-0.799, 6.037, 14.534], [-1.238, 2.722, 14.608], [-2.967, 7.086, 14.585], [1.299, 1.814, 14.578], [1.241, 7.119, 14.789], [-0.507, 4.681, 16.449], [-0.349, 10.131, 16.414], [2.093, 3.74, 16.547], [-0.934, 7.433, 16.676], [-2.961, 8.591, 16.528], [2.215, 6.068, 16.704], [-0.046, 2.086, 17.27], [-3.032, 5.716, 17.286], [0.773, 5.942, 18.569], [2.503, 1.534, 18.5], [0.75, 3.22, 19.178], [0.151, 8.306, 19.14], [-1.35, 4.258, 19.2], [-4.316, 7.959, 19.194], [-1.763, 6.985, 19.44], [2.824, 4.254, 19.372], [1.144, 1.855, 21.085], [1.17, 7.272, 21.074], [-0.949, 9.017, 21.249], [0.706, 4.582, 21.251], [-1.405, 5.592, 21.365], [3.852, 3.28, 21.322], [-3.073, 7.337, 21.988], [-1.453, 2.904, 21.975], [2.441, 3.148, 23.231], [-0.569, 6.783, 23.236]]}}], "notes_on_the_results": {"notes": ["the search could add or remove atoms at the chemical potentials given, as if from a reservoir, and the interface energy includes what that gained; had the two crystals been their only source, with pure elements left over, the same cells would give 1.48 J/m², or less if those elements reacted in turn"]}, "run_times": ["structure search with the learned potential PET-MAD, 2 runs (162 atoms): 834 to 1,124 s each on 16 vCPUs (AMD EPYC).", "r²SCAN relaxation in our DFT code, 2 runs (162 atoms): 315 to 340 s each on 16 vCPUs (AMD EPYC, Intel Xeon).", "r²SCAN single point in our DFT code (162 atoms): 677 s on 16 vCPUs (AMD EPYC).", "r²SCAN single point in our DFT code (162 atoms): 307 s on 16 vCPUs (AMD EPYC)."]}